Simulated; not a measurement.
{"formula": "IrSbXeF12", "space_group": "Cc", "property": "Mössbauer parameters", "of": {"nucleus": "121Sb"}, "method": {"name": "r²SCAN+rVV10", "program": "dft", "known_error": "In our tests its isomer shifts missed 16 measured ones by 0.5 mm/s on average, and its quadrupole couplings missed 83 measured ones of various elements, three of them Sb's, by 10% in the median."}, "notes": ["The parameters are for atoms at rest. Velocities are for the γ ray of 37.13 keV. The coupling is eQVzz, for the ground level's tabulated quadrupole moment Q of −543 mb (Stone, IAEA, INDC(NDS)-0833, 2021).", "The hyperfine field rests on the calculated magnetic order, leaves out its orbital and dipolar parts, and isn't given as a value. At Sb in Pd₂MnSb it was 15% too large (Phys. Rev. C 13, OSTI 7362589).", "The isomer shift is against InSb, from the density at the nucleus by a straight line that is fitted to the measured shifts of 16 sites. In our tests that line put InSb itself at +0.47 mm/s, and not at zero. How well it ranks similar crystals hasn't been tested.", "Spin–orbit coupling is left out, which can move the gradients at and beside Ir, Sb and Xe. In our tests it moved some heavy elements' by next to nothing, and Bi's in Bi₂Se₃ by over half.", "The gradients are those of the magnetic state, whose order, uneven filling of the orbitals or slight distortion can give a site a gradient or an asymmetry that the structure's symmetry forbids.", "The remaining notes are on the crystal's structure and ground state.", "The ground state's two gaps alone don't show whether spin–orbit coupling has inverted the bands.", "Without a U, the gap in r²SCAN+rVV10 of a compound with moments on an open d shell can be several times too narrow.", "With spin–orbit coupling a gap in r²SCAN+rVV10 is usually too narrow, unless the bands are inverted, so it needn't be nearer the real one than the gap without.", "The magnetic orders were compared without spin–orbit coupling, which is strong on Ir, and can change which is lowest.", "r²SCAN+rVV10 can choose the wrong magnetic order, or give one to a crystal that really has none."], "caution": "The crystal's structure or ground state is in some doubt; see the notes after the results.", "values": {"sites": {"Sb": {"isomer_shift_mm_per_s": 9.59, "quadrupole_coupling_mm_per_s": -5.98, "Vzz_1e21_V_per_m2": 13.6, "asymmetry": 0.08, "Vzz_axis": "towards a neighbouring F", "contact_hyperfine_field_T": null}}}, "structure": {"cell": {"a": 5.693, "b": 20.453, "c": 7.958, "beta": 89.72}, "sites": [["Ir", "4a", 0, 0.2504, 0], ["Sb", "4a", 0.2447, 0.416, 0.4169], ["Xe", "4a", 0.2448, 0.0848, 0.4175], ["F", "4a", 0.0132, 0.3908, 0.2635], ["F", "4a", 0.0139, 0.4247, 0.584], ["F", "4a", 0.2193, 0.3177, 0.0054], ["F", "4a", 0.2383, 0.1885, 0.9838], ["F", "4a", 0.2394, 0.4948, 0.8615], ["F", "4a", 0.2409, -0.0008, 0.3183], ["F", "4a", 0.2403, 0.1859, 0.5223], ["F", "4a", 0.2524, 0.3193, 0.4897], ["F", "4a", 0.4717, 0.392, 0.2572], ["F", "4a", 0.4788, 0.428, 0.5791], ["F", "4a", 0.4769, 0.2412, 0.2705], ["F", "4a", 0.4941, 0.2587, 0.7299]], "relaxed_in": "r²SCAN+rVV10", "starting_structure": "a calculated one from the Materials Project"}, "ground_state": {"method": "r²SCAN+rVV10", "program": "dft", "energy_above_hull_meV_per_atom": 39, "magnetic_order": "antiferromagnetic"}, "notes_on_the_results": {"notes": ["At Sb the calculation gives a contact hyperfine field of size 0.4 T.", "By Löwdin's projections, Sb's valence shell holds 0.88 s and 1.45 p electrons, of which the p orbital along the axis of Vzz holds 0.49 electrons, and the two across it 0.48 each on average. These counts move charge from anions to cations, so they compare only between sites with like neighbours, and to about 0.03 electron. In our tests an imbalance of under 0.2 electron followed the gradient poorly. In a few test crystals an s electron was worth about −19 mm/s of shift, and a p electron +1.", "The remaining notes are on the crystal's structure and ground state.", "The crystal's relaxation moved far from the starting structure."]}, "run_times": {"this_property": ["r²SCAN+rVV10 single point with electric field gradients (30 atoms, 108 k-points, spin-polarised): 1.8 min on 16 vCPUs (AMD EPYC).", "r²SCAN+rVV10 single point (30 atoms, 108 k-points, spin-polarised): 6.4 min on 16 vCPUs (Intel Xeon).", "Together these used 2.2 vCPU-hours."]}}